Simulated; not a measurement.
{"formula": "Sr6TiO8", "space_group": "Fm-3m", "property": "electric field gradients and quadrupole couplings", "method": {"name": "r²SCAN", "program": "dft", "known_error": "In our tests on 74 crystals, 83 quadrupole couplings of various elements lay typically 10% from the measured ones, and within 25% four times in five, though small ones can be far off."}, "notes": ["The gradients are for atoms at rest. Vzz is the tensor's principal value of largest size. A coupling is the size of eQVzz/h, for the isotope's tabulated quadrupole moment Q (Stone, IAEA, INDC(NDS)-0833, 2021). A site's number counts its element's sites in the structure's order.", "The remaining notes are on the crystal's structure and ground state.", "In a wide-gap oxide of Ti, V, Nb, Ta, Mo or W, the gap in r²SCAN is typically 0 to 15% below the measured edge of absorption, by our tests."], "structure": {"cell": {"a": 10.024}, "sites": [["Sr", "24d", 0, 0.25, 0.25], ["Ti", "4a", 0, 0, 0], ["O", "8c", 0.25, 0.25, 0.25], ["O", "24e", 0.203, 0, 0]], "relaxed_in": "r²SCAN", "starting_structure": "a guess, made by putting other elements into a structure that a learned potential had relaxed, and scaling its cell"}, "values": {"sites": {"Sr": {"Vzz_1e21_V_per_m2": 10.0, "asymmetry": 0.56, "isotope": "87Sr", "quadrupole_coupling_size_MHz": 74.0, "highest_NQR_line_MHz": 12.0}, "Ti": {"Vzz_1e21_V_per_m2": 0.0}, "O1": {"Vzz_1e21_V_per_m2": 0.0}, "O2": {"Vzz_1e21_V_per_m2": 2.71, "asymmetry": 0.0, "Vzz_axis": "along ⟨100⟩ (towards a neighbouring Ti)", "isotope": "17O", "quadrupole_coupling_size_MHz": 1.68, "highest_NQR_line_MHz": 0.503}}}, "ground_state": {"method": "r²SCAN", "program": "dft", "energy_above_hull_meV_per_atom": 74, "magnetic_order": "none"}, "notes_on_the_results": {"notes": ["By Löwdin's projections, O2's p orbital along the axis of Vzz holds 1.63 electrons, and the two across it 1.68 each on average. These counts move charge from anions to cations, so they compare only between sites with like neighbours, and to about 0.03 electron. In our tests an imbalance of under 0.2 electron followed the gradient poorly."]}, "run_times": {"this_property": ["r²SCAN single point with electric field gradients (15 atoms, 6×6×6 k-mesh): 8 s on 4 vCPUs (AMD EPYC).", "r²SCAN single point (15 atoms, 6×6×6 k-mesh): 10 s on 4 vCPUs (AMD EPYC).", "Together these used 72 vCPU-seconds."]}}